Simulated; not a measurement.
{"formula": "TiV4Mn", "space_group": "C2/m", "property": "electric field gradients and quadrupole couplings", "method": {"name": "r²SCAN", "program": "dft", "known_error": "In our tests on 74 crystals, none a known magnet or with a U, 83 quadrupole couplings lay typically 10% from the measured ones, but small ones can be far off, and in four salts with nearly degenerate d orbitals Fe's Mössbauer splittings were mostly 1.6 to 3 times too large."}, "notes": ["The gradients are for atoms at rest. Vzz is the tensor's principal value of largest size. A coupling is the size of eQVzz/h, for the isotope's tabulated quadrupole moment Q (Stone, IAEA, INDC(NDS)-0833, 2021). A site's number counts its element's sites in the structure's order.", "The gradients are those of the magnetic state, whose order, uneven filling of the orbitals or slight distortion can give a site a gradient or an asymmetry that the structure's symmetry forbids. Where it makes a site's atoms differ, the largest is given. An NQR line leaves out the hyperfine field of that order, which would split it.", "The remaining notes are on the crystal's structure and ground state.", "r²SCAN can give a metal moments that are too large, or that the real one lacks, and can choose the wrong order."], "caution": "Some of these results are doubtful; see the notes after them.", "structure": {"cell": {"a": 9.148, "b": 4.206, "c": 5.375, "beta": 126.27}, "sites": [["Ti", "2a", 0, 0, 0], ["V", "4i", 0.3214, 0, 0.6482], ["V", "4i", 0.3419, 0, 0.1684], ["Mn", "2c", 0, 0, 0.5]], "relaxed_in": "r²SCAN", "starting_structure": "a calculated one from the Alexandria database"}, "values": {"sites": {"Ti": {"Vzz_1e21_V_per_m2": 1.64, "asymmetry": 0.98, "isotope": "49Ti", "quadrupole_coupling_size_MHz": 9.78, "highest_NQR_line_MHz": 1.88}, "V1": {"Vzz_1e21_V_per_m2": -1.16, "asymmetry": 0.88, "Vzz_axis": "at 84° to its shortest bond (to V)", "isotope": "51V", "quadrupole_coupling_size_MHz": 1.46, "highest_NQR_line_MHz": 0.287}, "V2": {"Vzz_1e21_V_per_m2": -0.91, "asymmetry": 0.44, "Vzz_axis": "along b", "isotope": "51V", "quadrupole_coupling_size_MHz": 1.15, "highest_NQR_line_MHz": 0.241}, "Mn": {"Vzz_1e21_V_per_m2": 0.49, "asymmetry": 0.13, "isotope": "55Mn", "quadrupole_coupling_size_MHz": 3.92, "highest_NQR_line_MHz": 1.17}}}, "ground_state": {"method": "r²SCAN", "program": "dft", "energy_above_hull_meV_per_atom": 55, "magnetic_order": "antiferromagnetic"}, "notes_on_the_results": {"notes": ["By Löwdin's projections, V1's d orbitals hold 4.07 electrons, and dxy + dx²−y² − (dxz + dyz)/2 − dz² is +0.05, with z along the axis of Vzz; V2's d orbitals hold 4.00 electrons, and dxy + dx²−y² − (dxz + dyz)/2 − dz² is −0.02, with z along the axis of Vzz. These counts move charge from anions to cations, so they compare only between sites with like neighbours, and to about 0.03 electron. A positive imbalance makes Vzz more positive, but uneven p orbitals, which aren't counted, often outweigh it.", "At Ti and Mn, a coarser mesh of k-points may change the gradient by up to a quarter, or by 0.04 × 10²¹ V/m² where it is small.", "Where the asymmetry is near 1, Vzz's sign and axis say little."]}, "run_times": {"this_property": ["r²SCAN single point with electric field gradients, 2 runs (12 atoms, spin-polarised): 26 s (540 k-points) and 79 s (1,120 k-points) on 16 vCPUs (AMD EPYC).", "r²SCAN single point (12 atoms, 540 k-points, spin-polarised): 64 s on 16 vCPUs (AMD EPYC).", "Together these used 45 vCPU-minutes."]}}